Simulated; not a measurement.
{"formula": "LaIr2P2", "space_group": "P4/nmm", "property": "optical response and colour of a metal", "method": {"name": "r²SCAN", "program": "dft", "known_error": "In our tests on 21 metals, its reflectance near 633 nm missed the measured one by 4 percentage points in the median, but by 19 to 28 in copper, TiN and AuAl₂, and in an earlier test by 38 in VN."}, "notes": ["The spectrum is that of independent particles, without local fields or spin–orbit coupling. The free electrons' damping isn't calculated, but taken as 0.1 eV. The transitions between bands are smeared by 0.1 eV, and their lifetimes, which would smooth peaks and dips, are left out.", "A reflectance is a flat surface's at normal incidence, and the colour is that of its mirror reflection in daylight. They and ε are means over polarisations. The film is free-standing and has that mean ε, and the sunlight is AM1.5G. The sphere is far smaller than the wavelength, and a value for a range is a mean over photon energy.", "r²SCAN misplaces the f levels of La, so the transitions from or to them are unreliable.", "The lowest plasmon is taken as the first energy at which ε₁ rises through zero with an ε₂ under 2, or under 5 if that zero is sharp. The strongest peak of energy loss can lie far higher. Over 8 eV ε₁ often grazes zero, so the plasmon can be many eV wide, and another zero could have counted. Its energy hasn't been tested against measurement."], "caution": "The crystal's structure or ground state is in some doubt; see the notes after the results.", "structure": {"origin_choice": 2, "cell": {"a": 4.195, "c": 9.667}, "sites": [["La", "2c", 0.25, 0.25, 0.2579], ["Ir", "2a", 0.75, 0.25, 0], ["Ir", "2c", 0.25, 0.25, 0.6109], ["P", "2b", 0.75, 0.25, 0.5], ["P", "2c", 0.25, 0.25, 0.8614]], "relaxed_in": "r²SCAN", "starting_structure": "a calculated one from the Open Quantum Materials Database"}, "values": {"unscreened_plasma_energy_of_free_electrons_eV": 3.41, "least_unscreened_plasma_energy_over_polarisations_eV": 2.37, "polarisation_of_plasmon_and_onset": "across c", "lowest_plasmon_eV": 18.24, "interband_onset_eV": null, "reflectance_percent": {"450 nm": 39, "550 nm": 46, "633 nm": 45, "650 nm": 44}, "permittivity_at_633_nm": {"ε1": 8.8, "ε2": 16}, "interband_ε2": {"0.5 eV": 39, "0.75 eV": 28, "1 eV": 16, "1.25 eV": 18, "1.5 eV": 14, "2 eV": 16, "3 eV": 12, "5 eV": 9.9}, "colour_CIELAB": {"L*": 73, "a*": -2, "b*": 7, "C*": 7}, "sunlight_absorbed_by_an_opaque_piece_percent": 52, "daylight_through_a_10_nm_film_percent": 28, "width_of_hyperbolic_range_eV": 0.0, "absorption_of_a_small_sphere_in_water_um2_per_um3": {"400 to 700 nm": 13, "700 to 1350 nm": 6.5}, "mean_interband_ε2_from_800_to_2500_nm": 21}, "ground_state": {"method": "r²SCAN", "program": "dft", "energy_above_hull_meV_per_atom": 19, "magnetic_order": "none"}, "notes_on_the_results": {"notes": ["The free electrons' plasma energy is 3.41 eV (3.8 across c and 2.4 along c). The plasmon is given for light polarised across c, where the crystal conducts best. That polarisation's ε₁ first rises through zero at 1.02 eV, but with an ε₂ of 14 that is too damped to count as a plasmon. The lowest zero that is sharp, or has little loss, is the plasmon at 18.24 eV.", "For light polarised across c, the ε₂ of the transitions between bands is already over 1 at 0.3 eV, the lowest energy that is looked at, so no onset is given. A clear window, in which it stays under 1 just above the plasmon, is looked for only where the plasmon lies under 5 eV.", "The absorption of a small sphere of it in water has no strong, clear peak between 0.5 and 5 eV, but rises to 39 μm² per μm³ by 5 eV. The sphere's plasmon needs ε₁ near −3.5 and a small ε₂.", "From 5.93 eV to 6.30 eV, ε₁ is negative for one polarisation and positive for another, and that is the widest of several such stretches. But to count as hyperbolic it has to be larger in size than ε₂ in both, and no such range is 0.05 eV wide. Within that stretch it comes nearest at 6.12 eV, where ε is 1.3 + 8.0i across c and −0.98 + 8.3i along c.", "The remaining notes are on the crystal's structure and ground state.", "The crystal lies 19 meV per atom above another structure of this formula, one from our own calculations in space group C2."]}, "run_times": {"this_property": ["r²SCAN single point with independent-particle optics (10 atoms, 384 k-points, 95 empty bands, k·p interpolation between the k-points): 26 min on 4 vCPUs (AMD EPYC)."]}}